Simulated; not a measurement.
{"formula": "CaAg", "space_group": "Pm-3m", "property": "Bader charges", "method": {"name": "r²SCAN, with Bader's analysis of the density", "program": "our DFT code", "known_error": "In our tests on over 100 crystals, our DFT code's and VASP's mean charges of an element differed by 0.01 e in the median, and by about 0.3 e at most, in perchlorates, where our DFT code's match a calculation with all the electrons."}, "notes": ["A Bader charge is not an oxidation state: in a salt it's usually smaller, and in an alloy it also counts how the atoms share the space.", "Our own script averages the atoms' charges, and gives any maximum of the density on a bond between two like atoms of a non-metal or metalloid to those atoms.", "Electrons between the atoms, as in an electride, count as an atom's unless the density has a maximum there."], "caution": "The crystal's structure or ground state is in some doubt; see the notes after the results.", "values": {"mean_charges_e": {"Ca": 1.34, "Ag": -1.34}, "mean_basin_volumes_Å3": {"Ca": 15.1, "Ag": 35.0}}, "structure": {"cell": {"a": 3.686}, "sites": [["Ca", "1a", 0, 0, 0], ["Ag", "1b", 0.5, 0.5, 0.5]], "relaxed_in": "r²SCAN", "starting_structure": "a calculated one from the Alexandria database"}, "ground_state": {"method": "r²SCAN", "program": "our DFT code", "energy_above_hull_meV_per_atom": 30, "magnetic_order": "none"}, "notes_on_the_results": {"notes": ["The remaining notes are on the crystal's structure and ground state.", "The crystal lies 30 meV per atom above another structure of this formula, one built by analogy with a form of SrAg, in space group Pnma.", "Another structure of this formula, a measured one (COD 1509163) in space group Cmcm, lies 29 meV per atom below the crystal."]}, "run_times": {"this_property": ["Our DFT code, r²SCAN single point with Bader charges (2 atoms, 4,394 k-points): 5 s on 4 vCPUs (Intel Xeon)."]}}